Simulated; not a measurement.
{"formula": "EuSbO2Br", "space_group": "Cmcm", "property": "Mössbauer parameters", "of": {"nucleus": "151Eu"}, "method": {"name": "r²SCAN", "program": "dft", "known_error": "In our tests its isomer shifts missed 26 measured ones by 1.3 mm/s on average, of a range of 14."}, "notes": ["The parameters are for atoms at rest. Velocities are for the γ ray of 21.54 keV. The coupling is eQVzz, for the ground level's tabulated quadrupole moment Q of +903 mb (Stone, IAEA, INDC(NDS)-0833, 2021).", "The isomer shift is against EuF₃, from the density at the nucleus by a straight line that is fitted to the measured shifts of 26 sites. It spreads the shifts of Eu(II) about half as widely again as they are measured. For Eu(III) it has held only in oxides and a fluoride. Beside Cl and Br, r²SCAN left that ion partly divalent, and its shift 4 mm/s too low. We haven't compared this nucleus's calculated couplings with measured ones.", "Spin–orbit coupling is left out, which can move the gradients at and beside Eu and Sb. In our tests it moved some heavy elements' by next to nothing, and Bi's in Bi₂Se₃ by over half.", "The gradients are those of the magnetic state, whose order, uneven filling of the orbitals or slight distortion can give a site a gradient or an asymmetry that the structure's symmetry forbids.", "The remaining notes are on the crystal's structure and ground state.", "r²SCAN can make the volume of a compound of divalent Eu 5% too small.", "r²SCAN puts europium's filled 4f states too high, so the real gap may be much wider than r²SCAN's.", "The ground state's two gaps alone don't show whether spin–orbit coupling has inverted the bands.", "With spin–orbit coupling a gap in r²SCAN is usually too narrow, unless the bands are inverted, so it needn't be nearer the real one than the gap without.", "r²SCAN can choose the wrong magnetic order, or give one to a crystal that really has none."], "caution": "The crystal's structure or ground state is in some doubt; see the notes after the results.", "structure": {"cell": {"a": 5.708, "b": 12.542, "c": 5.494}, "sites": [["Eu", "4c", 0, 0.1134, 0.25], ["Sb", "4c", 0, 0.4257, 0.25], ["O", "8e", 0.2752, 0, 0], ["Br", "4c", 0, 0.7559, 0.25]], "relaxed_in": "r²SCAN", "starting_structure": "a calculated one, made by putting other elements into a structure from the Materials Project or the Crystallography Open Database and relaxing it with the learned potential PET-OMat"}, "values": {"sites": {"Eu": {"isomer_shift_mm_per_s": -13.5, "quadrupole_coupling_mm_per_s": 6.58, "Vzz_1e21_V_per_m2": 5.23, "asymmetry": 0.19, "Vzz_axis": "along b"}}}, "ground_state": {"method": "r²SCAN", "program": "dft", "energy_above_hull_meV_per_atom": 0, "magnetic_order": "ferromagnetic"}, "notes_on_the_results": {"notes": ["No hyperfine field is given, since in our tests at Eu and Gd its contact part was 3 to 8 times the whole measured field.", "The remaining notes are on the crystal's structure and ground state.", "Going by its formulas, the lowest mixture of competing phases holds more trivalent Eu than the crystal does. r²SCAN binds that ion too weakly, and so puts the crystal too low against that mixture."]}, "run_times": {"this_property": ["r²SCAN single point with electric field gradients (10 atoms, 240 k-points, spin-polarised): 2.3 min on 4 vCPUs (Intel Xeon)."]}}